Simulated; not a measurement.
{"formula": "Ba2TmReO6", "space_group": "Fm-3m", "property": "relaxed structure and formation energy", "method": {"name": "r²SCAN", "program": "our DFT code", "known_error": "On compounds of trivalent lanthanides with 4f in the core in our tests, it missed measured volumes by 1.5% and five formation enthalpies by 0.1 eV per atom on average. Its competing phases and elements may have used one too. Put on one zero, their energies agreed within 0.13 meV per atom in nine of ten, but about one magnetic run in fifty ended in another state."}, "notes": ["A learned potential took the relaxation's first steps, and DFT finished it. No distortion of lower symmetry was looked for, except any that an order of spins or orbitals brings, so the crystal may be unstable against one.", "The values with spin–orbit coupling rest on a further run, with no atom moved and the spins started along c. All the others leave it out. In our tests on six compounds, our DFT code and VASP differed by 0.01 eV per atom on average in the coupling's effect on the formation energy. The coupling's change in the states at the Fermi level is from a coarse mesh of k-points, which in our tests left it up to 0.06 per eV per atom off.", "The hull is built from a list of measured and predicted phases of these elements, in the same method. Most of those were relaxed by a learned potential and then loosely by DFT, which in a few left the potential's cell as it was.", "The states at the Fermi level are averaged over about 0.1 eV.", "Our list of phases has no other structure of this formula, so none was compared.", "Tm is calculated as trivalent, with its 4f electrons held in the core, so their moment and levels are left out. Its PAW file is pslibrary's, regenerated with an added f projector that was set by agreement with VASP.", "Without a U, r²SCAN can turn an insulating oxide or halide with moments into a metal.", "Its values with spin–orbit coupling are our DFT code's without it, plus the changes that VASP finds in r²SCAN, since our DFT code can't add it with our PAW files that hold 4f electrons in the core.", "The magnetic orders were compared without spin–orbit coupling, which is strong on Re, and can change which is lowest.", "r²SCAN can give a metal moments that are too large, or that the real one lacks, and can choose the wrong order."], "caution": "Some of these results are doubtful; see the notes after them.", "values": {"formation_energy_eV_per_atom": -2.97, "energy_above_hull_meV_per_atom": 0, "band_gap_eV": 0.0, "states_at_fermi_level_per_eV_per_atom": 0.4, "unenhanced_sommerfeld_coefficient_mJ_per_K2_per_mol_of_atoms": 0.94, "density_g_per_cm3": 8.37, "volume_Å3_per_atom": 14.4, "magnetic_order_without_4f_moments": "ferromagnetic", "kind_of_order_is_decided_in_this_method": false, "net_moment_without_4f_moments_μB_per_formula_unit": 2.0, "formation_energy_with_spin_orbit_eV_per_atom": -2.959, "band_gap_with_spin_orbit_eV": 0.0, "states_at_fermi_level_with_spin_orbit_per_eV_per_atom": 0.24, "dimensions_of_bonding": 3, "is_polar": false, "nearest_neighbours_Å": {"Re–O": 1.97, "Tm–O": 2.19, "Ba–O": 2.94}, "neighbours": {"Ba": "12 O at 2.94 Å [BaO₁₂ cuboctahedron]", "Tm": "6 O at 2.19 Å [TmO₆ octahedron]", "Re": "6 O at 1.97 Å [ReO₆ octahedron]", "O": "1 Re at 1.97 Å, 1 Tm at 2.19 Å and 4 Ba at 2.94 Å"}, "shortest_distances_of_other_pairs_Å": {"Ba–Tm": 3.6, "Ba–Re": 3.6}, "lowest_mixture_of_other_formulas": [{"formula": "Ba3Tm2ReO9", "space_group": "P-3m1", "share_of_atoms": 0.75, "formation_energy_eV_per_atom": -3.135, "structure_is_by_analogy": true}, {"formula": "BaReO3", "space_group": "C2/m", "share_of_atoms": 0.25, "formation_energy_eV_per_atom": -2.357, "structure_is_from": "our own calculations"}], "energy_above_that_mixture_meV_per_atom": -30}, "structure": {"cell": {"a": 8.321}, "sites": [["Ba", "8c", 0.25, 0.25, 0.25], ["Tm", "4a", 0, 0, 0], ["Re", "4b", 0.5, 0.5, 0.5], ["O", "24e", 0.2634, 0, 0]], "relaxed_in": "r²SCAN", "before_relaxation": {"source": "a calculated one from the Materials Project", "space_group": "Fm-3m", "cell": {"a": 8.412}, "sites": [["Ba", "8c", 0.25, 0.25, 0.25], ["Tm", "4a", 0, 0, 0], ["Re", "4b", 0.5, 0.5, 0.5], ["O", "24e", 0.263, 0, 0]]}}, "notes_on_the_results": {"notes": ["The formation energy is relative to bcc Ba, hcp Tm (with weak ferromagnetic 5d moments in r²SCAN; another order or stacking of that metal may lie slightly lower), hcp Re and O₂ molecules.", "The relaxed crystal is itself among the listed phases, one from the Materials Project, and the Materials Project or the COD lists a sample in its space group.", "Formation energies here have false steps from one lanthanide to the next. In our tests against measurement, and relative to La₂O₃, the sesquioxides in plain r²SCAN are bound too weakly by 0.4 eV for each Pr, 0.25 for Nd and 0.1 for Sm, and too strongly for Tb to Tm. The steps are smaller in alloys. The energy above the hull mostly cancels these steps. These calculations overstate the lanthanides' contraction. In our r²SCAN tests against measured cells, insulators' volumes were typically 2% too large with Pr or Nd and 1 to 2% too small with Dy to Tm, against 0.5% too large with Y, La or Lu.", "The magnetic order is undecided, since the lowest states are too close to rank with confidence.", "The Re ions lie on a symmetry axis and, by a rough count from the net moment, may have their d level partly filled. Uniform strains that split it led to no clearly lower state, but no run started from a Jahn–Teller distortion that alternates from ion to ion. So r²SCAN could have missed a gap that needs such a distortion, or an order of the orbitals or charges."]}, "run_times": {"relaxation_and_ground_state": ["Our DFT code, r²SCAN single point, 12 runs: from 6 s (10 atoms, 6×6×6 k-mesh, light settings) to 17 s (20 atoms, 108 k-points, spin-polarised, light settings) on 4 vCPUs (AMD EPYC), summing to 2.0 min.", "Our DFT code, r²SCAN single point, 3 runs (spin-polarised): from 9 s (20 atoms, 108 k-points, light settings) to 17 s (40 atoms, 64 k-points, light settings) on 16 vCPUs (AMD EPYC), summing to 41 s.", "Our DFT code, r²SCAN relaxation, 4 runs (spin-polarised): from 7 s (10 atoms, 7×7×7 k-mesh, 4 steps) to 19 s (20 atoms, 294 k-points, 4 steps) on 16 vCPUs (AMD EPYC), summing to 60 s.", "Our DFT code, r²SCAN single point with band energies (10 atoms, 9×9×9 k-mesh, bands at 68 k-points, spin-polarised): 13 s on 16 vCPUs (AMD EPYC).", "Our DFT code, r²SCAN single point with band energies (10 atoms, 9×9×9 k-mesh, bands at 12 k-points, spin-polarised): 12 s on 4 vCPUs (AMD EPYC)."]}}